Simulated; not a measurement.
{"formula": "HgGa4P4Se", "space_group": "R3m", "property": "elastic stiffness", "method": {"name": "r²SCAN, from the stresses under strains of about 1% with the atoms relaxed, at 0 K", "program": "dft", "known_error": "In our tests of r²SCAN on semiconductors and insulators without moments, the bulk modulus was typically 6% from the measured one (167 crystals), and the shear modulus 4%, mostly too high (57)."}, "notes": ["The constants are the independent ones, in Voigt's notation, with x along a and y in the plane of a and b.", "The first three moduli are a polycrystal's, as Hill's means of Reuss's and Voigt's bounds, and they give the sound speeds and the Debye temperature. The hydrostatic bulk modulus is a single crystal's, in the limit of zero pressure. The minimum conductivity is Cahill's estimate of what vibrations alone would carry in the same solid fully disordered, at high temperature, and isn't the crystal's.", "An elastically stable crystal can still have unstable vibrations.", "The values leave out spin–orbit coupling.", "The remaining notes are on the crystal's structure and ground state.", "With spin–orbit coupling a gap in r²SCAN is usually too narrow, so it needn't be nearer the real one than the gap without."], "caution": "The crystal's structure or ground state is in some doubt; see the notes after the results.", "values": {"bulk_modulus_GPa": 79.1, "shear_modulus_GPa": 43.9, "young_modulus_GPa": 111, "poisson_ratio": 0.27, "elastically_stable": true, "elastic_constants_GPa": {"C11": 144, "C12": 43.9, "C13": 40.7, "C33": 176, "C44": 35.3, "C14": -12.0}, "density_g_per_cm3": 5.23, "hydrostatic_bulk_modulus_GPa": 78.8, "bulk_modulus_bounds_GPa": [78.8, 79.3], "shear_modulus_bounds_GPa": [41.2, 46.6], "universal_anisotropy_index": 0.67, "bulk_over_shear_modulus": 1.8, "young_moduli_along_x_y_z_GPa": [119, 119, 158], "linear_compressibilities_along_x_y_z_per_TPa": [4.55, 4.55, 3.58], "longitudinal_sound_speed_km_per_s": 5.13, "transverse_sound_speed_km_per_s": 2.9, "mean_sound_speed_km_per_s": 3.22, "debye_temperature_K": 344, "minimum_lattice_thermal_conductivity_W_per_m_K": 0.78}, "structure": {"cell": {"a": 3.904, "c": 49.27}, "sites": [["Hg", "3a", 0, 0, 0], ["Ga", "3a", 0, 0, 0.1919], ["Ga", "3a", 0, 0, 0.398], ["Ga", "3a", 0, 0, 0.5885], ["Ga", "3a", 0, 0, 0.795], ["P", "3a", 0, 0, 0.0494], ["P", "3a", 0, 0, 0.2399], ["P", "3a", 0, 0, 0.4461], ["P", "3a", 0, 0, 0.843], ["Se", "3a", 0, 0, 0.6374]], "relaxed_in": "r²SCAN", "starting_structure": "a calculated one, made by putting other elements into a structure from the Materials Project or the Crystallography Open Database and relaxing it with the learned potential PET-OMat"}, "ground_state": {"method": "r²SCAN", "program": "dft", "energy_above_hull_meV_per_atom": 29, "magnetic_order": "none"}, "notes_on_the_results": {"notes": ["The remaining notes are on the crystal's structure and ground state.", "Without spin–orbit coupling, a narrow gap in r²SCAN of a compound of Sb, Te, Hg or Tl can be too wide as well as too narrow."]}, "run_times": {"this_property": ["r²SCAN relaxation in a fixed cell for the elastic constants, 4 runs (10 atoms, 121 k-points): from 11 s (4 steps) to 25 s (6 steps) on 16 vCPUs (AMD EPYC), summing to 74 s.", "r²SCAN relaxation in a fixed cell for the elastic constants (10 atoms, 121 k-points, 2 steps): 20 s on 4 vCPUs (AMD EPYC).", "Together these used 21 vCPU-minutes."]}}